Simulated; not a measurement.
{"formula": "K2ICl", "space_group": "R-3m", "property": "Bader charges", "method": {"name": "r²SCAN+rVV10, with Bader's analysis of the density", "program": "our DFT code", "known_error": "In our tests on over 100 crystals, our DFT code's and VASP's mean charges of an element differed by 0.01 e in the median, and by about 0.3 e at most, in perchlorates, where our DFT code's match a calculation with all the electrons."}, "notes": ["A Bader charge is not an oxidation state: in a salt it's usually smaller, and in an alloy it also counts how the atoms share the space.", "Our own script averages the atoms' charges, and gives any maximum of the density on a bond between two like atoms of a non-metal or metalloid to those atoms.", "The values leave out spin–orbit coupling.", "The remaining notes are on the crystal's structure and ground state.", "The gap of a halide in r²SCAN+rVV10 is typically 25 to 35% too narrow, by our tests.", "With spin–orbit coupling a gap in r²SCAN+rVV10 is usually too narrow, so it needn't be nearer the real one than the gap without."], "structure": {"cell": {"a": 4.67, "c": 23.009}, "sites": [["K", "6c", 0, 0, 0.2398], ["I", "3a", 0, 0, 0], ["Cl", "3b", 0, 0, 0.5]], "relaxed_in": "r²SCAN+rVV10", "starting_structure": "a calculated one from the Alexandria database"}, "values": {"mean_charges_e": {"K": 0.84, "I": -0.81, "Cl": -0.86}, "mean_basin_volumes_Å3": {"K": 22.2, "I": 58.6, "Cl": 41.4}}, "ground_state": {"method": "r²SCAN+rVV10", "program": "our DFT code", "energy_above_hull_meV_per_atom": 18, "magnetic_order": "none"}, "run_times": {"this_property": ["Our DFT code, r²SCAN+rVV10 single point with Bader charges (4 atoms, 256 k-points): 12 s on 4 vCPUs (Intel Xeon)."]}}